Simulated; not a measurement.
{"formula": "Ba2NdSbO6", "space_group": "R-3", "property": "point defect", "of": {"defect": "F on O's site"}, "method": {"name": "r²SCAN supercell at one k-point, searched from several starting structures in PBEsol, relaxed in VASP, given its energies by single points in our DFT code, corrected for its size, and set against HSE06's band edges", "program": "VASP 6.6.1 for the supercells' structures, with our DFT code for their energies, our DFT code for the band edges and the permittivity, and pydefect 0.10.1 for the correction", "known_error": "Twenty donors' levels were 0.15 eV from measured ones on average, but the seven deeper than 0.1 eV were 0.4 off and the worst 1.4; formation energies were 0.5 eV off for Schottky and Frenkel pairs, nearly all in halides, and a like calculation of neutral oxygen vacancies was 0.8 eV off. All those tests but the oxygen vacancies' had VASP's energies for the supercells, and not our DFT code's. The cells weren't relaxed again in our DFT code, which would usually change the energies only slightly. A capture's relaxation and emission peak are more sensitive to that."}, "notes": ["Charges from +1 to −1 were calculated, in a supercell of 60 atoms whose images lie 10.5 Å apart. There, at one mean-value k-point, away from Γ, VASP relaxed twelve defect structures with PBEsol, and then, with r²SCAN, the best at each charge that the defect held. A relaxation stops, often at its first step in the second functional, once it is predicted to gain under 4 meV more in the first or 8 meV in the second, and that gain is counted. One that runs out of steps may have up to 50 meV left. The size correction (after Kumagai and Oba) uses a static permittivity of 21 to 26 by axis.", "The remaining notes are on the crystal's structure and ground state.", "Nd is calculated as trivalent, with its 4f electrons held in the core, so their moment and levels are left out. Its PAW file is pslibrary's, regenerated with an added f projector that was set by agreement with VASP.", "The gap in r²SCAN is usually too narrow, but the 4f levels that are left out, above all Pr's and Tb's, can really lie inside a wide gap, and make the real one narrower still.", "The ground state's values with spin–orbit coupling are our DFT code's without it, plus the changes that VASP finds in r²SCAN, since our DFT code can't add it with our PAW files that hold 4f electrons in the core."], "caution": "Some of these results are doubtful; see the notes after them.", "values": {"host_band_gap_eV": 5.73, "stable_charges": [1, -1], "transition_levels": [{"charges": "+1/-1", "above_valence_band_eV": 4.11, "below_conduction_band_eV": 1.62}], "formation_energy_with_fermi_level_at_valence_band_top_eV": {"+1": -2.13, "0": 2.45, "-1": 6.09}, "formation_energy_with_fermi_level_in_mid_gap_eV": 0.74, "growth_for_these_energies": {"favours_the_defect": "most", "chemical_potentials_from_elements_at_0_K_eV": {"F": -4.4, "O": -2.64}, "in_equilibrium_with": ["elemental Sb", "solid BaF₂ from the Materials Project", "solid NdOF from the Materials Project"]}, "capture_of_a_carrier": {"charge_before": -1, "captures": "hole", "zero_phonon_line_eV": 3.64, "relaxation_energy_eV": 1.48, "mean_phonon_energy_meV": 53, "huang_rhys_factor": null, "classical_barrier_to_nonradiative_capture_eV": null, "emission_peak_if_radiative_eV": 2.16, "emission_width_at_300_K_eV": 0.75}}, "structure": {"cell": {"a": 6.087, "c": 14.798}, "sites": [["Ba", "6c", 0, 0, 0.251], ["Nd", "3a", 0, 0, 0], ["Sb", "3b", 0, 0, 0.5], ["O", "18f", 0.0273, 0.4727, 0.2443]], "relaxed_in": "r²SCAN", "starting_structure": "a calculated one from the Materials Project"}, "ground_state": {"method": "r²SCAN", "program": "our DFT code", "energy_above_hull_meV_per_atom": 0, "magnetic_order_without_4f_moments": "none"}, "notes_on_the_results": {"notes": ["Aligned by the mean electrostatic potential, HSE06's valence-band top lies 0.78 eV below r²SCAN's, and its conduction-band bottom 0.20 eV above r²SCAN's, whose gap is 4.75 eV with the supercell's settings. These values leave out spin–orbit coupling, which hardly changes the ground state's gap. The 4f electrons of Nd are held in the core, so any band edge, level or trapping that they would bring is left out. Unless it is said below, a deep level stays put while those edges move, so its depth changes by that edge's shift.", "The formation energies and levels are from single points in our DFT code with r²SCAN, at the same k-point, on the structures that VASP relaxed: the perfect cell's and the defect's at charges of +1, 0 and −1. The elements' energies are our DFT code's too, as the chemical potentials are. The structures, the spins, the orbitals that decide which states count and the relaxation that follows a capture are VASP's. So are r²SCAN's own gap and band edges above, and the energy by which the perfect crystal traps a carrier, which therefore compares only roughly with the energies here. Our DFT code holds the 4f electrons of Nd in the core too, with an f projector that was set by agreement with VASP.", "The level (+1/−1) takes more than one electron at once (negative U), and there the charge 0 lies 0.47 eV higher.", "At a charge of +1, it has 1 Sb at 2.17 Å, 1 Nd at 2.40 Å and 2 Ba at 2.83 to 3.06 Å, where O had 1 Sb at 2.00 Å, 1 Nd at 2.33 Å and 2 Ba at 2.80 to 3.07 Å. At a charge of −1, it has 1 Nd at 2.26 Å, 2 Ba at 2.54 Å, 1 O at 2.67 Å and 1 Sb at 2.71 Å, where O had 1 Sb at 2.00 Å, 1 Nd at 2.33 Å and 1 Ba at 2.80 Å, and lies 1.1 Å off the site.", "At a charge of −1 the defect can capture a hole from the valence-band top, which frees 3.64 eV. The atoms then move, by 4.9 amu^½ Å in mass-weighted distance, and give 1.48 eV to phonons, so the emission peaks at 2.16 eV. Of that relaxation, 0.38 eV is the correction for the cell's size, mostly for the ions' polarisation beyond it. The motion and its forces are only those within the cell. By the forces that set off that motion, the phonons' mean energy is 53 meV. That makes the band 0.66 eV wide at half its height in the cold, and 0.75 eV at 300 K. The classical barrier to capture and the Huang–Rhys factor are too sensitive to the small forces that were left on the initial structure to be given. Any error in HSE06's gap passes into these energies. This capture is at the level (0/−1), 3.64 eV above the valence-band top and 2.09 eV below the conduction-band bottom. That isn't among the levels above, since the state at a charge of 0 misses being stable by 0.47 eV where it comes nearest. In that state, with one unpaired electron and 61% of the atoms' spin on one Sb and two O, it has 1 Nd at 2.28 Å, 1 Sb at 2.48 Å and 2 Ba at 2.64 to 2.75 Å, where O had 1 Sb at 2.00 Å, 1 Nd at 2.33 Å and 1 Ba at 2.80 Å, and lies 0.6 Å off the site. Stiff modes rule the phonons' mean energy, so a Huang–Rhys factor made from it would be a lower bound. The hole is taken from its band's edge, though by this method it first traps itself in this crystal, by 0.48 eV, which would lower the zero-phonon line by as much. In our tests in GaN, this method's emission peaks were 0.15 to 0.9 eV too low.", "F₂ and O₂ are taken as no richer than at 1000 K and 1 bar, and all else is at 0 K. With the Fermi level less than 2.13 eV above the valence-band top its energy is below zero, so it would form until it had pushed the Fermi level back.", "Only the nearest neighbours are listed, so longer bonds may be left out. HSE06 often makes so wide a gap too narrow, by a few tenths of an eV or, in the widest, by over 2 eV, so levels may lie further from one edge or both than is given, and one just inside the true gap may be missed. The edges' error also passes into the formation energies of charged states, and of those with a shallow or localised carrier."]}, "run_times": {"this_property": ["Our DFT code, r²SCAN single point (10 atoms, 4×4×4 k-mesh): 4 s on 4 vCPUs (AMD EPYC).", "Our DFT code, HSE06 single point with band energies (10 atoms, 3×3×3 k-mesh, bands at 1 k-point): 17 s on 16 vCPUs (Intel Xeon).", "Our DFT code, r²SCAN single point with band energies (10 atoms, 5×5×5 k-mesh, bands at 4 k-points): 8 s on 4 vCPUs (Intel Xeon).", "Our DFT code, r²SCAN DFPT Γ-point phonons, permittivity and Born charges with their ground state (10 atoms, 4×4×4 k-mesh, 4×4×4 k-mesh for the field's response in a reduced basis, 8×8×8 k-mesh for the sum of the electric susceptibility): 2.8 min on 16 vCPUs (AMD EPYC).", "pydefect, finite-size charge corrections, 12 runs: 2 to 3 s each on 4 vCPUs (AMD EPYC), summing to 25 s.", "Our DFT code, r²SCAN single point, 4 runs (60 atoms, 1 k-point): from 7 s (charged cell) to 14 s (spin-polarised) on 16 vCPUs (Intel Xeon), summing to 43 s.", "Its runs, timed or not, include those on the perfect crystal, and any on an element, but not those behind its hull of competing phases."]}}